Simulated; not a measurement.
{"formula": "Ba2CuGe2O7", "space_group": "P-42_1m", "property": "refractive index and optical absorption", "method": {"name": "r²SCAN by independent particles, moved to HSE06's gap, without excitons, local fields, phonons or spin–orbit coupling", "program": "dft", "known_error": "We have no test on magnets, and in our tests on 54 other crystals with direct gaps over 1.2 eV, it missed the refractive index measured below the gap by 3% on average."}, "notes": ["The onsets share the error of HSE06's gap. In our tests on nine magnetic oxides of copper, HSE06's gap was always wider than the measured one, by 1.4 eV on average.", "The remaining notes are on the crystal's structure and ground state.", "r²SCAN can choose the wrong magnetic order, or give one to a crystal that really has none."], "caution": "Some of these results are doubtful; see the notes after them.", "structure": {"cell": {"a": 8.513, "c": 5.418}, "sites": [["Ba", "4e", 0.1664, 0.6664, 0.4922], ["Cu", "2a", 0, 0, 0], ["Ge", "4e", 0.3615, 0.8615, 0.0226], ["O", "2c", 0, 0.5, 0.8497], ["O", "4e", 0.3667, 0.8667, 0.7045], ["O", "8f", 0.0816, 0.1856, 0.8355]], "relaxed_in": "r²SCAN", "starting_structure": "a calculated one from the Materials Project"}, "values": {"refractive_index_at_long_wavelengths": 1.71, "electronic_permittivity": 2.93, "refractive_index_at_589_nm": 1.74, "refractive_index_at_589_nm_by_polarisation": {"across c": 1.75, "along c": 1.72}, "birefringence_at_long_wavelengths": 0.02, "birefringence_at_589_nm": 0.028, "abbe_number": 41, "onset_of_direct_absorption_at_1_per_μm_eV": 3.98, "onset_above_band_gap_eV": 0.03, "onset_of_direct_absorption_at_10_per_μm_eV": 4.0, "direct_absorption_at_589_nm_per_μm": 0, "efficiency_of_an_ideal_solar_cell_0.5_μm_thick_by_direct_absorption_percent": 0.0}, "ground_state": {"method": "r²SCAN", "program": "dft", "energy_above_hull_meV_per_atom": 29, "magnetic_order": "antiferromagnetic"}, "notes_on_the_results": {"notes": ["Every transition is moved up by 2.55 eV, which makes the least direct gap 3.98 eV, as in HSE06. The band gap in HSE06 is 3.95 eV, and without phonons nothing is absorbed between the two.", "The transition across r²SCAN's least direct gap, at Γ, is weak: its Kane energy 2|p|²/m is 0.03 eV, as a mean over polarisations (0.05 across c and 0.00 along c). That is summed over the 2 transitions within about 0.03 eV of the lowest. The first transition at that point whose mean Kane energy is 1 eV or more lies 1.64 eV higher. But absorption is strong just above that gap, so the transition across the least direct gap doesn't describe the edge.", "Some polarisation reaches 1 per μm at 3.98 eV, and each has done so by 4.30 eV. But they don't all reach it at once until 4.48 eV. By axis, it is first reached at 3.98 eV across c and 4.29 eV along c.", "Up to 11 eV, the mean ε₂, smoothed, has peaks of 0.66 at 4.0 eV, 0.41 at 4.6 eV, 0.86 at 6.9 eV and 2.8 at 10.2 eV.", "The shift exceeds the gap that it corrects, so the strength of the absorption near the edge is uncertain. Where that absorption is strong, the index is uncertain too, even at long wavelengths. In a magnet one shift for all transitions is crude, and those within an ion's own shell, which colour many such crystals, are missing.", "The remaining notes are on the crystal's structure and ground state.", "In rougher runs, whose k-points may differ, another magnetic order has nearly the lowest one's energy, and a gap in r²SCAN that is about 0.3 eV narrower.", "Without a U, the gap in r²SCAN of a compound with moments on an open d shell can be several times too narrow."]}, "run_times": {"this_property": ["HSE06 single point with band energies (24 atoms, 16 k-points, bands at 2 k-points, spin-polarised): 67 s on 16 vCPUs (AMD EPYC).", "r²SCAN single point with independent-particle optics, 2 runs (24 atoms, 90 k-points, spin-polarised): 83 s (1 k-point for the optics, 52 empty bands) and 13 min (100 empty bands) on 16 vCPUs (AMD EPYC).", "Together these used 4.0 vCPU-hours."]}}